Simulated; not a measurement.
{"formula": "KZnF3", "space_group": "Pm-3m", "property": "the elastic constants, and the bulk, shear and Young's moduli, in HSE06+D3", "method": {"name": "small strains in HSE06, starting from the crystal as relaxed in HSE06+D3", "program": "dft", "run_in": "HSE06+D3", "as_run": ["The DFT code strained the relaxed crystal in HSE06+D3. Its stresses are corrected for a coarse k-mesh by runs of r²SCAN+rVV10."], "in_general": "The crystal is relaxed in HSE06, with D3 dispersion if its ground state is in HSE06+D3 or has layers, chains or molecules, and strained slightly along each independent direction, in its magnetic order. Each cell's atoms are relaxed on a coarse k-mesh, and r²SCAN's change of stress on a fine one corrects for that, except in magnetic, correlated or nearly gapless insulators. The moduli are Hill's means at 0 K. The DFT code relaxes the crystal and each strained cell's atoms, and gives the stresses. Our own scripts combine them and fit the constants."}, "notes": ["The DFT code strained the relaxed crystal in HSE06+D3. Its stresses are corrected for a coarse k-mesh by runs of r²SCAN+rVV10."], "values": {"bulk_modulus_in_HSE06+D3_in_GPa": 83, "shear_modulus_in_HSE06+D3_in_GPa": 40, "Young's_modulus_in_HSE06+D3_in_GPa": 104}, "structure": {"cell": {"a": 4.041}, "sites": [["K", "1a", 0, 0, 0], ["Zn", "1b", 0.5, 0.5, 0.5], ["F", "3c", 0, 0.5, 0.5]], "relaxed_in": "HSE06+D3", "starting_structure": "a measured one from the Crystallography Open Database"}, "notes_on_the_results": {"notes": ["Elastic constants in GPa (atoms relaxed under strains of about 1%): C₁₁ = 144, C₁₂ = 52.7, C₄₄ = 36.8.", "A polycrystal, by Hill's mean: bulk modulus 83.1 GPa, shear modulus 40.2 GPa, Young's modulus 104 GPa, Poisson's ratio 0.29.", "Held at HSE06+D3's lattice and not its own, and with its atoms relaxed, r²SCAN+rVV10 gives a bulk modulus of 84.4 GPa and a shear modulus of 40.4 GPa."]}, "run_times": {"this_calculation": ["r²SCAN+rVV10 relaxation in a fixed cell for the elastic constants, 3 runs (5 atoms, 7×7×7 k-mesh, 1 step): 5 to 12 s each on 4 vCPUs, summing to 26 s.", "HSE06+D3 relaxation in a fixed cell for the elastic constants, 2 runs (5 atoms, 54 k-points, 1 step): 5 to 7 s each on 16 vCPUs.", "r²SCAN+rVV10 single point for the elastic constants, 4 runs (5 atoms): from 3 s (54 k-points) to 5 s (7×7×7 k-mesh) on 4 vCPUs, summing to 15 s.", "Together these used 5.9 vCPU-minutes."]}}